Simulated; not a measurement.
{"formula": "K3Ag2Zr4F23", "space_group": "P2_1/c", "property": "relaxed structure and formation energy", "method": {"name": "r²SCAN", "program": "dft", "known_error": "On oxides and halides in our tests, it missed measured formation enthalpies by 0.07 eV per atom and volumes by 1% on average. Its competing phases and elements may have used any of our builds. Put on one zero, their energies agreed within 0.13 meV per atom in nine of ten, but about one magnetic run in fifty ended in another state."}, "notes": ["A learned potential took the relaxation's first steps, and DFT finished it. No distortion of lower symmetry was looked for, except any that an order of spins or orbitals brings, so the crystal may be unstable against one.", "The hull is built from a list of measured and predicted phases of these elements, in the same method. Most of those were relaxed by a learned potential and then loosely by DFT, which in a few left the potential's cell as it was.", "In our tests the cohesive energies of 22 transition metals missed by 0.4 eV per atom on average, and a compound carries its elements' errors in proportion.", "A label such as K1 counts that element's sites, in the structure's order.", "The formation energy is relative to bcc K, fcc Ag, ω-Zr (lower in r²SCAN than its usual form) and F₂ molecules.", "Our list of phases has no other structure of this formula, so none was compared.", "r²SCAN can choose the wrong magnetic order, or give one to a crystal that really has none."], "caution": "Some of these results are doubtful; see the notes after them.", "structure": {"cell": {"a": 7.891, "b": 11.073, "c": 10.257, "beta": 96.68}, "sites": [["K", "2a", 0, 0, 0], ["K", "4e", 0.2783, 0.0253, 0.3689], ["Ag", "4e", 0.1884, 0.1567, 0.6916], ["Zr", "4e", 0.1618, 0.6955, 0.1629], ["Zr", "4e", 0.4705, 0.6848, 0.4552], ["F", "2b", 0.5, 0, 0], ["F", "4e", 0.0108, 0.2158, 0.496], ["F", "4e", 0.0224, 0.1436, 0.2296], ["F", "4e", 0.023, 0.6398, 0.7098], ["F", "4e", 0.1266, 0.5214, 0.0956], ["F", "4e", 0.2609, 0.6461, 0.5611], ["F", "4e", 0.3057, 0.5823, 0.3094], ["F", "4e", 0.3157, 0.7068, 0.8145], ["F", "4e", 0.3546, 0.1386, 0.1601], ["F", "4e", 0.355, 0.1919, 0.8845], ["F", "4e", 0.3906, 0.151, 0.5826], ["F", "4e", 0.3827, 0.6585, 0.0668]], "relaxed_in": "r²SCAN", "before_relaxation": {"source": "a measured one from the Crystallography Open Database", "space_group": "P2_1/c", "cell": {"a": 7.857, "b": 11.192, "c": 10.177, "beta": 97.5}, "sites": [["K", "2a", 0, 0, 0], ["K", "4e", 0.2897, 0.02, 0.3638], ["Ag", "4e", 0.1817, 0.1609, 0.6874], ["Zr", "4e", 0.1651, 0.6944, 0.1613], ["Zr", "4e", 0.4761, 0.6831, 0.4587], ["F", "2b", 0.5, 0, 0], ["F", "4e", 0.0055, 0.2155, 0.5043], ["F", "4e", 0.0217, 0.1393, 0.2362], ["F", "4e", 0.0236, 0.6454, 0.7088], ["F", "4e", 0.1374, 0.5244, 0.0919], ["F", "4e", 0.2637, 0.6475, 0.5612], ["F", "4e", 0.3109, 0.5846, 0.3092], ["F", "4e", 0.3216, 0.7098, 0.8154], ["F", "4e", 0.3457, 0.1346, 0.1526], ["F", "4e", 0.3523, 0.1842, 0.8751], ["F", "4e", 0.3804, 0.1588, 0.5759], ["F", "4e", 0.3901, 0.6625, 0.0694]]}}, "values": {"formation_energy_eV_per_atom": -3.401, "energy_above_hull_meV_per_atom": 2, "cohesive_energy_eV_per_atom": 5.0, "band_gap_eV": 1.33, "gap_is_direct": true, "least_direct_gap_eV": 1.33, "density_g_per_cm3": 4.23, "volume_Å3_per_atom": 13.91, "magnetic_order": "ferromagnetic", "kind_of_order_is_decided_in_this_method": false, "net_moment_μB_per_formula_unit": 2.0, "dimensions_of_bonding": 3, "is_polar": false, "nearest_neighbours_Å": {"Zr–F": 1.99, "Ag–F": 2.05, "K–F": 2.61}, "neighbours": {"K1": "12 F at 2.64 to 3.44 Å [2 more F at 3.81 Å]", "K2": "12 F at 2.61 to 3.35 Å [1 more F at 3.67 Å]", "Ag": "7 F at 2.05 to 2.66 Å [1 more F at 3.01 Å]", "Zr1 and Zr2": "8 F at 1.99 to 2.23 Å [ZrF₈ triangular dodecahedron]", "F1": "2 Zr at 2.10 Å (180° apart)", "F2 and F10": "1 Zr at 2.01 to 2.02 Å, 1 Ag at 2.28 to 2.40 Å (Zr–F–Ag 157 to 166°) and 1 K at 3.15 to 3.19 Å", "F3": "1 Zr at 2.01 Å, 1 Ag at 2.62 Å and 2 K at 2.68 and 2.83 Å", "F4 and F11": "1 Ag at 2.05 to 2.06 Å, 1 Zr at 2.18 to 2.21 Å (Ag–F–Zr 119 to 121°) and 2 K (1 at 2.64 to 2.66 and 1 at 3.05 to 3.25 Å)", "F5": "1 Zr at 2.06 Å, 1 Ag at 2.23 Å (Zr–F–Ag 132°) and 1 K at 2.78 Å", "F6 and F8": "2 Zr at 2.13 to 2.23 Å (115 to 116° apart) and 1 K at 2.64 to 2.65 Å", "F7": "2 Zr at 2.17 and 2.18 Å (113° apart)", "F9": "1 Zr at 1.99 Å, 2 K at 2.61 and 3.44 Å and 1 Ag at 2.66 Å", "F12": "2 Zr at 2.14 and 2.23 Å (114° apart) and 2 K at 2.92 and 3.06 Å"}, "shortest_distances_of_other_pairs_Å": {"Zr–Zr": 3.64, "Ag–Zr": 3.67, "K–Ag": 3.76, "K–Zr": 3.91}, "lowest_mixture_of_other_formulas": [{"formula": "KZrF5", "space_group": "P-1", "share_of_atoms": 0.656, "formation_energy_eV_per_atom": -3.844, "structure_is_from": "the Materials Project"}, {"formula": "AgF2", "space_group": "Pbca", "share_of_atoms": 0.188, "formation_energy_eV_per_atom": -1.328, "structure_is_from": "the Materials Project"}, {"formula": "ZrF4", "space_group": "P2_1/c", "share_of_atoms": 0.156, "formation_energy_eV_per_atom": -4.045, "structure_is_from": "the Materials Project"}], "energy_above_that_mixture_meV_per_atom": 2}, "measured": ["Measured at an unlisted temperature: a = 7.857 Å, b = 11.192 Å, c = 10.177 Å and β = 97.50° (Koller and Müller, Zeitschrift für anorganische und allgemeine Chemie, 2000; COD 1509800). The relaxed volume is 0.3% larger. In the measured cell, the relaxed fractional coordinates put every atom within 0.14 Å of its measured place.", "Measured: volume 13.86 Å³/atom (diffraction)."], "notes_on_the_results": {"notes": ["The lowest orders that were compared lie within 1 meV per magnetic atom of each other, so in this method the crystal would order only below about 10 K, if at all, unless other pairs of spins couple more strongly.", "Through its 7 F, Ag shares edges with 2 Zr, and corners with 3 Zr. Through its 8 F, Zr1 shares edges with 1 Ag and 2 Zr, and corners with 2 Ag. Through its 8 F, Zr2 shares edges with 1 Ag and 2 Zr, and corners with 1 Ag and 1 Zr. That count leaves out K.", "The relaxed crystal is itself among the listed phases, one from the Materials Project, and the Materials Project or the COD lists a sample in its space group.", "The magnetic order is undecided, since the lowest states are too close to rank with confidence.", "The gap depends on the order: in r²SCAN and on the same k-points, another state, with opposed spins and no net moment, has a gap that is 0.07 eV wider.", "The band gap is direct, at Γ. Both edges of the gap belong to the minority spin.", "Without a U, the gap in r²SCAN of a compound with moments on an open d shell can be several times too narrow."]}, "run_times": {"relaxation_and_ground_state": ["The learned potential PET-MAD, first guess at the structure, which DFT may not use (64 atoms): 20 s on 4 vCPUs (AMD EPYC).", "r²SCAN single point, 21 runs: from 7 s (64 atoms, 12 k-points, light settings) to 1.7 min (64 atoms, 54 k-points, spin-polarised) on 16 vCPUs (AMD EPYC), summing to 12 min.", "r²SCAN relaxation (64 atoms, 12 k-points, spin-polarised, 6 steps): 45 s on 16 vCPUs (AMD EPYC).", "r²SCAN single point with band energies, 2 runs (64 atoms, 54 k-points, spin-polarised): 65 s (bands at 11 k-points) and 2.6 min (bands at 57 k-points) on 16 vCPUs (AMD EPYC).", "Together these used 4.5 vCPU-hours."]}}